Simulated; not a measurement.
{"formula": "Sr2LaAgSe4", "space_group": "P2/m", "property": "refractive index and optical absorption", "method": {"name": "r²SCAN+rVV10 by independent particles, moved to HSE06's gap, without excitons, local fields, phonons or spin–orbit coupling", "program": "dft", "known_error": "In our tests on 54 crystals with direct gaps over 1.2 eV, it missed the refractive index measured below the gap by 3% on average, while Abbe numbers were about a quarter too high, and absorption near the edge was often only half the measured."}, "notes": ["r²SCAN+rVV10 misplaces the f levels of La, so the transitions from or to them are unreliable.", "The onsets share the error of HSE06's gap. In our tests on 80 compounds of Cu or Ag, HSE06 missed the measured gap by 0.35 eV on average, and was usually too narrow.", "Coordinates of k are in the reciprocal axes of the conventional cell.", "The remaining notes are on the crystal's structure and ground state.", "r²SCAN+rVV10 puts Cu's and Ag's filled d levels too high, so such a compound's gap is typically 0.6 to 1.1 eV too narrow, and can close."], "structure": {"cell": {"a": 7.376, "b": 4.361, "c": 7.502, "beta": 109.86}, "sites": [["Ag", "1a", 0, 0, 0], ["Sr", "1f", 0, 0.5, 0.5], ["Sr", "1g", 0.5, 0, 0.5], ["La", "1e", 0.5, 0.5, 0], ["Se", "2m", 0.2544, 0, 0.7573], ["Se", "2n", 0.2452, 0.5, 0.2365]], "relaxed_in": "r²SCAN+rVV10", "starting_structure": "a calculated one from the Alexandria database"}, "values": {"refractive_index_at_long_wavelengths": 2.42, "electronic_permittivity": 5.87, "refractive_index_at_589_nm": 2.6, "refractive_index_at_589_nm_by_polarisation": {"at 44° from c": 2.57, "along b": 2.61, "at 25° from a": 2.62}, "birefringence_at_long_wavelengths": 0.042, "birefringence_at_589_nm": 0.053, "abbe_number": null, "onset_of_direct_absorption_at_1_per_μm_eV": 2.87, "onset_above_band_gap_eV": 1.16, "onset_of_direct_absorption_at_10_per_μm_eV": 3.29, "direct_absorption_at_589_nm_per_μm": 0, "efficiency_of_an_ideal_solar_cell_0.5_μm_thick_by_direct_absorption_percent": 4.5}, "ground_state": {"method": "r²SCAN+rVV10", "program": "dft", "energy_above_hull_meV_per_atom": 89, "magnetic_order": "none"}, "notes_on_the_results": {"notes": ["Every transition is moved up by 0.48 eV, which makes the least direct gap 2.17 eV, as in HSE06. The band gap in HSE06 is 1.71 eV, and without phonons nothing is absorbed between the two.", "The transition across r²SCAN+rVV10's least direct gap, at a point near k = (0.11, 0.04, −0.18), is forbidden or nearly so: its Kane energy 2|p|²/m is under 0.01 eV. The first transition at that point whose mean Kane energy is 1 eV or more lies 1.14 eV higher.", "Direct absorption that is under 1 per μm, but can still matter in a thick piece, begins at the least direct gap of 2.17 eV.", "Some polarisation reaches 1 per μm at 2.81 eV, and at 2.95 eV all of them do, a spread of 0.14 eV. The first polarisation lies at 14° from a and the last along b, 90° apart.", "Up to 9 eV, the mean ε₂, smoothed by 0.1 eV, has a peak of 8.9 at 6.7 eV.", "The mean index rises by 0.1695 from 656 to 486 nm, for an Abbe number of 9.5, which doesn't count, since the crystal absorbs at or near those wavelengths.", "Sunlight (AM1.5G) offers 22.2 mA/cm² above the band gap of 1.71 eV, of which a film 500 nm thick on a mirror, with no reflection at its front, absorbs 3.6 by direct transitions. With only the radiative loss of a perfect absorber with that gap, a film's efficiency would be 4.5%. With so indirect a gap a real film also absorbs with a phonon's help, as silicon does, and could be far more efficient."]}, "run_times": {"this_property": ["HSE06 single point with band energies (8 atoms, 72 k-points, bands at 8 k-points): 26 s on 16 vCPUs (AMD EPYC).", "r²SCAN+rVV10 single point with independent-particle optics (8 atoms, 80 k-points, 120 bands, k·p interpolation between the k-points): 78 s on 4 vCPUs (AMD EPYC).", "r²SCAN+rVV10 single point with independent-particle optics (8 atoms, 80 k-points, 1 k-point for the optics, 38 empty bands): 31 s on 4 vCPUs (AMD EPYC).", "Together these used 14 vCPU-minutes."]}}